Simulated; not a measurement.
{"formula": "Pt6ZnGa", "space_group": "P4/mmm", "property": "electric field gradients and quadrupole couplings", "method": {"name": "r²SCAN", "program": "dft", "known_error": "These runs use's own PAW data, which differ from the ground state's."}, "notes": ["The gradients are for atoms at rest. Vzz is the tensor's principal value of largest size. A coupling is the size of eQVzz/h, for the isotope's tabulated quadrupole moment Q (Stone, IAEA, INDC(NDS)-0833, 2021). A site's number counts its element's sites in the structure's order.", "Spin–orbit coupling is left out, which can move the gradients at and beside Pt. In our tests it moved some heavy elements' by next to nothing, and Bi's in Bi₂Se₃ by over half."], "caution": "Some of these results are doubtful; see the notes after them.", "structure": {"cell": {"a": 3.902, "c": 7.801}, "sites": [["Pt", "1a", 0, 0, 0], ["Pt", "1b", 0, 0, 0.5], ["Pt", "4i", 0, 0.5, 0.25], ["Zn", "1c", 0.5, 0.5, 0], ["Ga", "1d", 0.5, 0.5, 0.5]], "relaxed_in": "r²SCAN", "starting_structure": "a calculated one from the Alexandria database"}, "values": {"sites": {"Pt1": {"Vzz_1e21_V_per_m2": -8.91, "asymmetry": 0.0, "Vzz_axis": "along c"}, "Pt2": {"Vzz_1e21_V_per_m2": -12.0, "asymmetry": 0.0, "Vzz_axis": "along c"}, "Pt3": {"Vzz_1e21_V_per_m2": -10.6, "asymmetry": 0.0, "Vzz_axis": "at right angles to c"}, "Zn": {"Vzz_1e21_V_per_m2": 0.17, "asymmetry": 0.0, "isotope": "67Zn", "quadrupole_coupling_size_MHz": 0.503, "highest_NQR_line_MHz": 0.151}, "Ga": {"Vzz_1e21_V_per_m2": -0.17, "asymmetry": 0.0, "isotope": "69Ga", "quadrupole_coupling_size_MHz": 0.689, "highest_NQR_line_MHz": 0.344}}}, "ground_state": {"method": "r²SCAN", "program": "dft", "energy_above_hull_meV_per_atom": 15, "magnetic_order": "none"}, "notes_on_the_results": {"notes": ["By Löwdin's projections in the DFT code, Pt1's d orbitals hold 9.03 electrons, and dxy + dx²−y² − (dxz + dyz)/2 − dz² is +0.13, with z along the axis of Vzz; Pt2's d orbitals hold 8.96 electrons, and dxy + dx²−y² − (dxz + dyz)/2 − dz² is +0.05, with z along the axis of Vzz; Pt3's d orbitals hold 8.99 electrons, and dxy + dx²−y² − (dxz + dyz)/2 − dz² is +0.09, with z along the axis of Vzz. These counts move charge from anions to cations, so they compare only between sites with like neighbours, and to about 0.03 electron. A positive imbalance makes Vzz more positive, but uneven p orbitals, which aren't counted, often outweigh it.", "The gradient at Pt1, Pt2 and Pt3 is what is left of large parts that cancel.", "At Zn and Ga, a coarser mesh of k-points may change the gradient by up to a quarter, or by 0.04 × 10²¹ V/m² where it is small.", "We haven't compared a gradient at Pt1, Pt2 and Pt3 with measurement, so the known error doesn't cover it."]}, "run_times": {"this_property": ["r²SCAN single point with electric field gradients (8 atoms, 3,150 k-points): 1.8 min on 4 vCPUs (Intel Xeon).", "r²SCAN single point with electric field gradients on a coarser k-mesh as a check (8 atoms, 1,536 k-points): 21 s on 4 vCPUs (Intel Xeon).", "r²SCAN single point (8 atoms, 810 k-points): 22 s on 4 vCPUs (AMD EPYC).", "Together these used 9.9 vCPU-minutes."]}}